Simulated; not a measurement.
{"formula": "LaTaO4", "space_group": "P2_1/c", "property": "point defect", "of": {"defect": "interstitial O"}, "method": {"name": "r²SCAN supercell at one k-point, searched from several starting structures in PBEsol, relaxed in VASP, given its energies by single points in our DFT code, corrected for its size, and set against HSE06's band edges", "program": "VASP 6.6.1 for the supercells' structures, with our DFT code for their energies, our DFT code for the band edges and the permittivity, and pydefect 0.10.1 for the correction", "known_error": "This sort of defect wasn't checked systematically, but donors' levels deeper than 0.1 eV were 0.4 eV from measured ones on average, and anion vacancies' 0.6 eV; formation energies were 0.5 eV off for Schottky and Frenkel pairs, nearly all in halides, and a like calculation of neutral oxygen vacancies was 0.8 eV off. All those tests but the oxygen vacancies' had VASP's energies for the supercells, and not our DFT code's. The cells weren't relaxed again in our DFT code, which would usually change the energies only slightly. A capture's relaxation and emission peak are more sensitive to that."}, "notes": ["Charges from +4 to −2 were calculated, in a supercell of 48 atoms whose images lie 9.5 Å apart. There, at one mean-value k-point, away from Γ, VASP relaxed 24 defect structures with PBEsol, and then, with r²SCAN, the best at each charge that the defect held. A relaxation stops, often at its first step in the second functional, once it is predicted to gain under 4 meV more in the first or 8 meV in the second, and that gain is counted. One that runs out of steps may have up to 50 meV left. The size correction (after Kumagai and Oba) uses a static permittivity of 28 to 120 by axis.", "The remaining notes are on the crystal's structure and ground state.", "In a wide-gap oxide of Ti, V, Nb, Ta, Mo or W, the gap in r²SCAN is typically 0 to 15% below the measured edge of absorption, by our tests."], "values": {"host_band_gap_eV": 5.03, "stable_charges": [4, 2, 1, 0, -2], "further_charges_may_be_stable": true, "transition_levels": [{"charges": "+4/+2", "above_valence_band_eV": 0.84, "below_conduction_band_eV": 4.18}, {"charges": "+2/+1", "above_valence_band_eV": 0.91, "below_conduction_band_eV": 4.11}, {"charges": "+1/0", "above_valence_band_eV": 1.0, "below_conduction_band_eV": 4.02}, {"charges": "0/-2", "above_valence_band_eV": 2.55, "below_conduction_band_eV": 2.47}], "formation_energy_with_fermi_level_at_valence_band_top_eV": {"+4": -1.55, "+3": -0.58, "+2": 0.14, "+1": 1.05, "0": 2.06, "-1": 4.66, "-2": 7.17}, "formation_energy_with_fermi_level_in_mid_gap_eV": 2.06, "growth_for_these_energies": {"favours_the_defect": "most", "chemical_potentials_from_elements_at_0_K_eV": {"O": -1.1}, "in_equilibrium_with": ["O₂ gas at 1000 K and 1 bar"]}, "opposite_growth": {"chemical_potentials_from_elements_at_0_K_eV": {"O": -4.65}, "in_equilibrium_with": ["elemental Ta", "solid La₃TaO₇ from the Materials Project"], "adds_to_formation_energy_eV": 3.56}, "unpaired_electrons": {"+4": 2, "+2": 0, "+1": 1, "0": 0, "-2": 0}, "capture_of_a_carrier": {"charge_before": -1, "captures": "electron", "zero_phonon_line_eV": 2.52, "relaxation_energy_eV": 1.1, "mean_phonon_energy_meV": null, "huang_rhys_factor": null, "classical_barrier_to_nonradiative_capture_eV": null, "emission_peak_if_radiative_eV": 1.42, "emission_width_at_300_K_eV": 0.7}}, "structure": {"cell": {"a": 7.67, "b": 5.576, "c": 7.822, "beta": 101.4}, "sites": [["La", "4e", 0.1552, 0.2275, 0.4027], ["Ta", "4e", 0.3329, 0.7344, 0.197], ["O", "4e", 0.1183, 0.5171, 0.1686], ["O", "4e", 0.1649, -0.01, 0.1368], ["O", "4e", 0.332, 0.6662, 0.9479], ["O", "4e", 0.4474, 0.083, 0.7894]], "relaxed_in": "r²SCAN", "starting_structure": "a measured one from the Crystallography Open Database"}, "ground_state": {"method": "r²SCAN", "program": "our DFT code", "energy_above_hull_meV_per_atom": 0, "magnetic_order": "none"}, "notes_on_the_results": {"notes": ["Aligned by the mean electrostatic potential, HSE06's valence-band top lies 0.71 eV below r²SCAN's, and its conduction-band bottom 0.35 eV above r²SCAN's, whose gap is 3.97 eV with the supercell's settings. These values leave out spin–orbit coupling, which narrows the ground state's gap by 0.05 eV. Unless it is said below, a deep level stays put while those edges move, so its depth changes by that edge's shift.", "The formation energies and levels are from single points in our DFT code with r²SCAN, at the same k-point, on the structures that VASP relaxed: the perfect cell's and the defect's at charges of +4, +3, +2, +1, 0, −1 and −2. The elements' energies are our DFT code's too, as the chemical potentials are. The structures, the spins, the orbitals that decide which states count and the relaxation that follows a capture are VASP's. So are r²SCAN's own gap and band edges above, and the energy by which the perfect crystal traps a carrier, which therefore compares only roughly with the energies here.", "The level (+4/+2) takes more than one electron at once (negative U), and there the charge +3 lies 0.12 eV higher. The level (0/−2) takes more than one electron at once, but there the charge −1 lies 0.05 eV higher, so near that a negative U isn't shown.", "At a charge of −2, it has 2 Ta at 2.01 to 2.05 Å, 3 O at 2.26 to 2.44 Å and 1 La at 2.38 Å. At a charge of 0, it has 1 O at 1.49 Å. At a charge of +1, with one unpaired electron and 82% of the atoms' spin on two O, it has 1 O at 1.36 Å. At a charge of +2, it has 2 O at 1.47 to 1.50 Å. At a charge of +4, with two unpaired electrons and 48% of the atoms' spin on two O, it has 2 O at 1.36 Å, and one La atom has moved 1.2 Å away from it.", "From its element at 0 K, whatever else that would form, it costs 1.10 eV less.", "At a charge of −1 the defect can capture an electron from the conduction-band bottom, which frees 2.52 eV. The atoms then rearrange, by 15.9 amu^½ Å in mass-weighted distance, and give 1.10 eV to phonons, so the emission peaks at 1.42 eV. Of that relaxation, 0.44 eV is the correction for the cell's size, mostly for the ions' polarisation beyond it. The motion and its forces are only those within the cell. An atom moves by 1.5 Å or more, so that distance is too long if a like site lies nearer. By the forces that set off that motion, the phonons' mean energy is 72 meV, and so the Huang–Rhys factor is 15. That makes the band 0.66 eV wide at half its height in the cold, and 0.70 eV at 300 K. The two states' parabolas cross 0.46 eV up, which is the classical barrier to capture without light. Any error in HSE06's gap passes into these energies. This capture is at the level (−1/−2), 2.51 eV above the valence-band top and 2.52 eV below the conduction-band bottom. That isn't among the levels above, since the state at a charge of −1 misses being stable by 0.05 eV where it comes nearest. In that state, with one unpaired electron and 78% of the atoms' spin on two O, it has 2 Ta at 2.00 to 2.74 Å, 2 O at 2.15 to 2.37 Å and 2 La at 2.59 to 2.77 Å, and one O atom has moved 1.0 Å away from it. One pair of parabolas doesn't describe so long a move, so the phonons' energy, the Huang–Rhys factor and the barrier can't be trusted. In our tests in GaN, this method's emission peaks were 0.15 to 0.9 eV too low.", "O₂ is taken as no richer than at 1000 K and 1 bar, and all else is at 0 K. With the Fermi level less than 0.39 eV above the valence-band top, or less than 1.44 eV below the conduction-band bottom, its energy is below zero, so it would form until it had pushed the Fermi level back.", "By this method, the last hole at a charge of +4 is bound hardly more deeply, if at all, than one that traps itself in the perfect crystal, which gains 0.70 eV with its self-interaction avoided. So it may belong or pass to the host, and that charge may not be stable. The charge +1 is stable by only 0.05 eV, which is within this method's error, so it may not be stable at all. Each charge's spin was chosen at a k-point that splits degenerate levels, and in PBEsol unless another came close there, so a higher one may be the true one. Only its likeliest places were calculated, so a lower one may have been missed. Only the nearest neighbours are listed, so longer bonds may be left out. In such a compound of Ta, HSE06's gap may be too wide as well as too narrow, and the levels' depths err with it. The edges' error also passes into the formation energies of charged states, and of those with a shallow or localised carrier."]}, "run_times": {"this_property": ["Our DFT code, r²SCAN single point, 9 runs: from 9 s (24 atoms, 32 k-points) to 94 s (49 atoms, 1 k-point, spin-polarised, charged cell) on 4 vCPUs, summing to 4.9 min.", "Our DFT code, HSE06 single point with band energies (24 atoms, 18 k-points, bands at 5 k-points): 2.4 min on 16 vCPUs (AMD EPYC).", "Our DFT code, r²SCAN single point with band energies (24 atoms, 54 k-points, bands at 4 k-points): 18 s on 4 vCPUs (Intel Xeon Platinum 8488C).", "Our DFT code, r²SCAN DFPT Γ-point phonons, permittivity and Born charges with their ground state (24 atoms, 32 k-points, further k-points of its own for the field's response): 7.3 min on 4 vCPUs (Intel Xeon Platinum 8488C).", "Our DFT code, r²SCAN DFPT Γ-point phonons with their ground state (24 atoms, 120 k-points): 90 s on 16 vCPUs (AMD EPYC).", "pydefect, finite-size charge corrections, 29 runs: 2 to 3 s each on 4 vCPUs (AMD EPYC), summing to 66 s.", "Its runs, timed or not, include those on the perfect crystal, and any on an element, but not those behind its hull of competing phases."]}}